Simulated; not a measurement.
{"formula": "MnCr2F8", "space_group": "I-42m", "property": "magnetocrystalline anisotropy and orbital moments", "method": {"name": "r²SCAN with spin–orbit coupling, in the projected form, by second variation, without the spins' canting", "program": "dft", "known_error": "On insulators with first-row d³ or high-spin d⁵ ions in our tests, it missed the measured anisotropy by up to 0.35 meV per magnetic atom. On eight of those in the DFT code, second variation missed by up to 0.13 meV, which was half of that crystal's measured value, and gave the wrong sign for one with a tiny anisotropy. r²SCAN has no unique form for spins that can tilt. On 60 random magnets with small cells, in the DFT code but with older PAW data and coarser k-meshes, the spin–orbit part in its multicollinear form, which we trust less, differed from the projected form's by a median of 21%, and had the other sign for 6."}, "notes": ["These values belong to the calculated collinear order, which may well not be the real one, and another order would have others.", "The anisotropy is for 0 K, and includes the dipolar energy. We haven't tested the orbital moments against measurements.", "An element's sites are numbered as they come in the structure.", "The remaining notes are on the crystal's structure and ground state.", "In our tests on five chlorides and bromides, the gap in r²SCAN with a U was up to 1.5 eV too narrow. We have tested no fluoride, whose gap may be several eV too narrow.", "r²SCAN+U can choose the wrong magnetic order, or give one to a crystal that really has none."], "caution": "Some of these results are doubtful; see the notes after them.", "values": {"anisotropy_constant_MJ_per_m3": 0.15, "anisotropy_energy_meV_per_magnetic_atom": 0.039, "easy_axis": "c", "direction_is_clear_of_the_known_error": false, "spin_magnetisation_T": 1.04, "orbital_moments_μB": {"spins along c": {"Cr": -0.027}, "spins along a": {"Cr": -0.025}}}, "structure": {"cell": {"a": 4.639, "c": 11.409}, "sites": [["Mn", "2a", 0, 0, 0], ["Cr", "4e", 0, 0, 0.3147], ["F", "8i", 0.2049, 0.2049, 0.1889], ["F", "8i", 0.2131, 0.2131, 0.4237]], "relaxed_in": "r²SCAN+U (U = 1.7 eV on Mn and 1 eV on Cr)", "starting_structure": "a calculated one from the Open Quantum Materials Database"}, "ground_state": {"method": "r²SCAN+U", "program": "dft", "energy_above_hull_meV_per_atom": 42, "magnetic_order": "ferromagnetic", "kind_of_order_is_decided_in_this_method": false}, "notes_on_the_results": {"notes": ["Spin–orbit coupling is added to the collinear state by second variation. In r²SCAN the spin moments within atomic spheres are Mn 4.20, Cr 2.39, F2 0.06 μB. This calculation leaves out the U, so its moments and gap differ from the ground state's. The magnetic atoms are taken to be those of Mn and Cr. Without spin–orbit coupling, and on a rough k-mesh, the gap is about 2.5 eV.", "The easy axis comes out as c. Spins at right angles to it, along a, cost 0.0392 meV per magnetic atom more, so K = 0.153 MJ/m³. K is less than semilocal functionals usually miss by in an insulator, so which direction is easier isn't settled.", "In meV per magnetic atom, the energy along a less that along c is made of +0.0325 from spin–orbit coupling in second variation and +0.0067 from the dipolar fields between the atoms (without a sample's shape). Half the change in each element's spin–orbit energy is Mn +0.0021, Cr +0.0281, F +0.0023. That splits what two elements cause together equally between them, and would add up to the first part if second order were exact.", "Orbital moments are means over a site's atoms, projected on orthogonalised (Löwdin) atomic orbitals, in second variation, and positive where parallel to the atom's spin.", "The anisotropy field 2|K|/M would be 0.369 T and the hardness 0.42, but no field, magnetic hardness or energy product is given as a value, since K's sign isn't settled.", "The dipolar part is summed over the spin density of the run without spin–orbit coupling. It leaves out each atom's field on itself, taking an atom to be all the points that lie nearest to it. With touching spheres as the atoms, it would be +0.0108 meV per magnetic atom, in place of +0.0067.", "In its projected form, r²SCAN sees the spin density only along the direction that is being tested, so a tilt of the spins away from that direction has no exchange field. Symmetry lets the spins cant when they lie along some of these directions. The projected form leaves out the energy of that canting, which can exceed the whole anisotropy, and reverse its sign. Second variation in the multicollinear form, which includes canting but can also give an ion a false anisotropy, above all one of spin ½, would make the whole energy along a less that along c +0.0301 meV per magnetic atom, in place of +0.0392.", "The finest k-mesh has 600 points, with a smearing of 0.05 eV. The directions are compared by their free energies at that smearing. The PAW data and the cutoff, of 627 eV, are the defaults of the DFT code.", "The remaining notes are on the crystal's structure and ground state.", "The magnetic order is undecided, since the lowest states are too close to rank with confidence.", "The gap depends on the order: in r²SCAN+U and on the same k-points, another state, with opposed spins and no net moment, has a gap that is 0.22 eV wider."]}, "run_times": {"this_property": ["r²SCAN single point (11 atoms, 75 k-points, spin-polarised): 12 s on 4 vCPUs (Intel Xeon).", "NumPy and SciPy, dipolar sum over the spin density: 6 s on 4 vCPUs (Intel Xeon).", "r²SCAN single point with force-theorem magnetic anisotropy, continued from the converged state, 2 runs (11 atoms, 75 k-points, 600-point k-mesh for the non-self-consistent bands, spin-polarised): 85 s to 1.9 min each on 4 vCPUs (Intel Xeon).", "Together these used 15 vCPU-minutes."]}}